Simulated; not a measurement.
{"formula": "Ba2ZnSe2F2", "space_group": "P-4m2", "property": "Bader charges", "method": {"name": "r²SCAN, with Bader's analysis of the density", "program": "our DFT code", "known_error": "In our tests on over 100 crystals, our DFT code's and VASP's mean charges of an element differed by 0.01 e in the median, and by about 0.3 e at most, in perchlorates, where our DFT code's match a calculation with all the electrons."}, "notes": ["A Bader charge is not an oxidation state: in a salt it's usually smaller, and in an alloy it also counts how the atoms share the space.", "Our own script averages the atoms' charges, and gives any maximum of the density on a bond between two like atoms of a non-metal or metalloid to those atoms.", "The remaining notes are on the crystal's structure and ground state.", "The gap in r²SCAN is typically 20 to 30% too narrow, by our tests."], "values": {"mean_charges_e": {"Ba": 1.59, "Zn": 0.76, "Se": -1.12, "F": -0.85}, "mean_basin_volumes_Å3": {"Ba": 24.6, "Zn": 14.9, "Se": 35.3, "F": 14.8}}, "structure": {"cell": {"a": 4.223, "c": 9.198}, "sites": [["Ba", "2g", 0, 0.5, 0.3296], ["Zn", "1a", 0, 0, 0], ["Se", "2g", 0, 0.5, 0.8485], ["F", "1c", 0.5, 0.5, 0.5], ["F", "1d", 0, 0, 0.5]], "relaxed_in": "r²SCAN", "starting_structure": "a calculated one from the Open Quantum Materials Database"}, "ground_state": {"method": "r²SCAN", "program": "our DFT code", "energy_above_hull_meV_per_atom": 20, "magnetic_order": "none"}, "run_times": {"this_property": ["Our DFT code, r²SCAN single point with Bader charges (7 atoms, 256 k-points): 14 s on 4 vCPUs (AMD EPYC)."]}}